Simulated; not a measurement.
{"formula": "Ca2CrTaO6", "space_group": "C2/m", "property": "refractive index and optical absorption", "method": {"name": "r²SCAN+U by independent particles, moved to HSE06's gap, without excitons, local fields, phonons or spin–orbit coupling", "program": "dft", "known_error": "We have no test on magnets, and in our tests on 54 other crystals with direct gaps over 1.2 eV, it missed the refractive index measured below the gap by 3% on average."}, "notes": ["In a magnet one shift for all transitions is crude, and those within an ion's own shell, which colour many such crystals, are missing.", "The onsets share the error of HSE06's gap. In our tests on 44 magnetic insulators of 3d metals, HSE06 missed the measured gap, mostly an edge of absorption, by 0.7 eV on average, and was usually too wide.", "The remaining notes are on the crystal's structure and ground state.", "In our tests on oxides, the gap in r²SCAN with a U missed measured ones by 0.5 eV on average, and was about as often too wide as too narrow.", "r²SCAN+U can choose the wrong magnetic order, or give one to a crystal that really has none."], "caution": "The crystal's structure or ground state is in some doubt; see the notes after the results.", "values": {"refractive_index_at_long_wavelengths": 2.07, "electronic_permittivity": 4.28, "refractive_index_at_589_nm": 2.12, "refractive_index_at_589_nm_by_polarisation": {"nearly perpendicular to the ac plane": 2.11, "nearly perpendicular to the bc plane": 2.11, "at 10° from c": 2.13}, "birefringence_at_long_wavelengths": 0.019, "birefringence_at_589_nm": 0.019, "abbe_number": 32, "onset_of_direct_absorption_at_1_per_μm_eV": 4.78, "onset_above_band_gap_eV": 0.68, "onset_of_direct_absorption_at_10_per_μm_eV": 5.19, "direct_absorption_at_589_nm_per_μm": 0, "efficiency_of_an_ideal_solar_cell_0.5_μm_thick_by_direct_absorption_percent": 0.0}, "structure": {"cell": {"a": 9.427, "b": 5.482, "c": 5.483, "beta": 125.36}, "sites": [["Ca", "4i", 0.2509, 0, 0.7659], ["Cr", "2a", 0, 0, 0], ["Ta", "2d", 0, 0.5, 0.5], ["O", "4i", 0.2507, 0, 0.3418], ["O", "8j", 0.0496, 0.2497, 0.7992]], "relaxed_in": "r²SCAN+U (U = 1 eV on Cr)", "starting_structure": "a calculated one from the Alexandria database"}, "ground_state": {"method": "r²SCAN+U", "program": "dft", "energy_above_hull_meV_per_atom": 15, "magnetic_order": "antiferromagnetic"}, "notes_on_the_results": {"notes": ["Every transition is moved up by 1.37 eV, which makes the least direct gap 4.31 eV, as in HSE06. The band gap in HSE06 is 4.10 eV, and without phonons nothing is absorbed between the two.", "The transition across r²SCAN+U's least direct gap is forbidden or nearly so: its Kane energy 2|p|²/m is under 0.01 eV. The first transition at that point whose mean Kane energy is 1 eV or more lies 1.56 eV higher.", "Direct absorption that is under 1 per μm, but can still matter in a thick piece, begins at the least direct gap of 4.31 eV.", "Some polarisation reaches 1 per μm at 4.68 eV, and at 4.82 eV all of them do, a spread of 0.14 eV. The first polarisation lies at 57° from c and the last at 30° from c, 76° apart.", "Up to 11 eV, the mean ε₂, smoothed by 0.1 eV, has peaks of 7.1 at 7.3 eV and 4.5 at 10.4 eV.", "The remaining notes are on the crystal's structure and ground state.", "The crystal lies 15 meV per atom above another structure of this formula, one from the Materials Project in space group P2_1/c."]}, "run_times": {"this_property": ["HSE06 single point with band energies (20 atoms, 32 k-points, bands at 1 k-point, spin-polarised): 33 s on 16 vCPUs (Intel Xeon).", "r²SCAN+U single point with independent-particle optics (20 atoms, 192 k-points, 177 bands, k·p interpolation between the k-points, spin-polarised): 2.4 min on 16 vCPUs (AMD EPYC).", "r²SCAN+U single point with independent-particle optics (20 atoms, 192 k-points, 1 k-point for the optics, 70 empty bands, spin-polarised): 48 s on 16 vCPUs (AMD EPYC).", "Together these used 59 vCPU-minutes."]}}